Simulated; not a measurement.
{"formula": "BaP10", "space_group": "Cmc2_1", "property": "spontaneous polarisation and its reversal", "method": {"name": "r²SCAN, with a search for a non-polar structure from which the Berry phase could be followed, at 0 K", "program": "The DFT code, with our own scripts for that search", "known_error": "The error of these figures isn't known, since our tests against measurement counted no such run."}, "notes": ["Of six far references that were found, DFT was given only the two that a learned potential, PET-OMat, chose after relaxing each itself. No value here is the potential's.", "References were sought only in the crystal's primitive cell. An antipolar order that needs a larger cell wasn't tried, and could lie far lower, even below the crystal.", "The search can miss a real ferroelectric, as in our tests it did NaNO₂, which reverses by turning its groups.", "The remaining notes are on the crystal's structure and ground state.", "The gap in r²SCAN is typically 20 to 30% too narrow, by our tests."], "caution": "Some of these results are doubtful; see the notes after them.", "values": {"spontaneous_polarisation_μC_per_cm2": null, "switching_barrier_upper_bound_meV_per_atom": null, "polar_well_depth_upper_bound_meV_per_atom": null, "ideal_switching_field_upper_bound_MV_per_cm": null}, "structure": {"cell": {"a": 6.485, "b": 12.864, "c": 12.119}, "sites": [["Ba", "4a", 0, 0.1868, 0], ["P", "4a", 0, 0.0682, 0.4482], ["P", "4a", 0, 0.0907, 0.726], ["P", "4a", 0, 0.1879, 0.5779], ["P", "4a", 0, 0.3901, 0.4005], ["P", "4a", 0, 0.4087, 0.2234], ["P", "4a", 0, 0.4471, 0.9404], ["P", "8b", 0.2453, 0.3746, 0.8409], ["P", "8b", 0.2496, 0.0228, 0.1906]], "relaxed_in": "r²SCAN", "starting_structure": "a calculated one from the Materials Project"}, "ground_state": {"method": "r²SCAN", "program": "dft", "energy_above_hull_meV_per_atom": 0, "magnetic_order": "none"}, "notes_on_the_results": {"notes": ["This run failed a check, so its figures are only in these notes, as calculated, and aren't given as values. The non-polar structure that was found is so distant that, without a firm path to it, it says little of the polar well.", "No polarisation or barrier is given. The reference is a non-polar structure halfway to the reversed crystal, but a point on the way to it couldn't be calculated. Each atom is taken straight to a nearby place of its kind in the reversed copy, so routes on which a group turns far, and most on which layers slide, aren't tried.", "Relaxed with its symmetry held, the reference has space group Cmce, and came out 111 meV per atom above the crystal.", "With its own axes and origin, it has a = 6.472 Å, b = 12.329 Å and c = 13.986 Å, with Ba at 4a (0, 0, 0), P at 8f (0, 0.1376, 0.4782), P at 8f (0, 0.2214, 0.3445), P at 8f (0, 0.2455, 0.6072) and P at 16g (0.2401, 0.1502, 0.8309).", "Another reference, in space group C2/c, lies 199 meV per atom above the crystal. It gives no polarisation, since it has no gap, or one under 0.15 eV, in r²SCAN (whose gaps are usually too narrow).", "The lowest reference did relax, but we give no depth for the polar well where a calculation on its route failed or is in doubt.", "The search found only far references, which take a large shear, or a shift of over 1.2 Å for some atom or 0.56 Å as a root mean square. A real crystal may well not switch by so long a route."]}, "run_times": {"this_property": ["The learned potential PET-OMat, screening of polarisation-switching paths (22 atoms, 6 paths): 56 s on 4 vCPUs (AMD EPYC).", "r²SCAN relaxation, 4 runs (22 atoms): from 10 s (16 k-points, 6 steps) to 23 s (108 k-points, 6 steps) on 16 vCPUs (AMD EPYC), summing to 64 s.", "r²SCAN single point, 2 runs (22 atoms): 9 s (80 k-points) and 16 s (180 k-points) on 16 vCPUs (AMD EPYC).", "r²SCAN single point with band energies, 3 runs (22 atoms, 48 k-points): from 9 s (bands at 7 k-points) to 16 s (bands at 72 k-points) on 16 vCPUs (AMD EPYC), summing to 37 s.", "r²SCAN single point with Berry-phase polarisation, 6 runs (22 atoms, 108 k-points): 45 to 82 s each on 16 vCPUs (AMD EPYC), summing to 6.3 min.", "r²SCAN single point with Berry-phase polarisation, stopped by an error (22 atoms, 108 k-points): 31 s on 16 vCPUs (AMD EPYC).", "r²SCAN single point with Berry-phase polarisation, with its SCF unconverged, 2 runs (22 atoms, 108 k-points): 73 s to 2.7 min each on 16 vCPUs (AMD EPYC).", "Together these used 3.5 vCPU-hours."]}}